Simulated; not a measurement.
{"formula": "Sr2Al6O11", "space_group": "Pnnm", "property": "orbital make-up of the electronic states", "method": {"name": "r²SCAN, with Löwdin's projections of the states", "program": "our DFT code", "known_error": "In our tests on 61 crystals, our DFT code and VASP agreed within 0.05 eV on a centre and 1 point on a share nine times in ten, but another choice of orbitals often changes a share by 10 to 60% of itself, and typically moves a centre by 0.1 eV, or by 0.3 for an early metal's d and 0.7 for a metal's p."}, "notes": ["Our DFT code projects the states on free atoms' orbitals, made orthogonal by Löwdin's method, and our own script averages over energy, so counts and shares are approximate.", "A shell's centre is the mean energy of the middle 80% of its filled states, over all its element's atoms, and its marks are the means around their 10% and 90% points. Its count includes its share of the bonds, so a formally empty shell has one too.", "What a shell has below the lowest energy that is counted, as in the 2s bands of N, O and F, is left out, so its count can be short.", "Energies are from the valence-band top, and states are counted down to −12 eV. A shell may have gaps between its marks, so its centre is a mean and needn't be a level. Weight in a distant band can pull a mark far out, and the centre too.", "The shares of the highest filled and the lowest empty state are means over any states that are degenerate with them. Those within 0.3 eV can differ, since a flatter band nearby can outweigh that state.", "The empty d shell of Sr is projected on for the shares, and not for the counts.", "The d shell of Sr is wide enough to take in part of the neighbours' states, so its weight in the filled states can be too high.", "The remaining notes are on the crystal's structure and ground state.", "The gap in r²SCAN is typically 20 to 30% too narrow, by our tests."], "caution": "Some of these results are doubtful; see the notes after them.", "structure": {"cell": {"a": 4.883, "b": 21.936, "c": 8.404}, "sites": [["Sr", "4g", 0.0394, 0.1545, 0], ["Sr", "4g", 0.3815, 0.6386, 0], ["Al", "2a", 0, 0, 0], ["Al", "2c", 0, 0.5, 0], ["Al", "4e", 0, 0, 0.3331], ["Al", "8h", 0.0086, 0.4256, 0.321], ["Al", "8h", 0.119, 0.286, 0.2054], ["O", "4g", 0.062, 0.2965, 0], ["O", "4g", 0.3294, 0.4551, 0], ["O", "4g", 0.3269, 0.0558, 0], ["O", "8h", 0.0035, 0.6537, 0.3186], ["O", "8h", 0.0248, 0.7843, 0.2629], ["O", "8h", 0.1503, 0.9513, 0.163], ["O", "8h", 0.1772, 0.5481, 0.1583]], "relaxed_in": "r²SCAN", "starting_structure": "a measured one from the Crystallography Open Database"}, "values": {"filled_shells": {"Al 3p": {"electrons_per_atom": 0.7, "centre_eV": -3.41, "lower_mark_eV": -5.0, "upper_mark_eV": -1.6}, "O 2p": {"electrons_per_atom": 5.2, "centre_eV": -2.3, "lower_mark_eV": -4.8, "upper_mark_eV": -0.7}}, "shares_within_0.3_eV_of_the_valence_band_top_percent": {"O 2p": 96, "Sr 4d": 1, "Al 3p": 1, "the rest": 2}, "shares_within_0.3_eV_of_the_conduction_band_bottom_percent": {"O 2p": 4, "Al 3p": 3, "Sr 4d": 2, "the rest": 91}, "shares_of_the_highest_filled_state_percent": {"O 2p": 96, "Al 3p": 1, "Sr 4d": 1, "the rest": 2}, "shares_of_the_lowest_empty_state_percent": {"Sr 4d": 2, "O 2p": 1, "Al 3p": 1, "the rest": 96}}, "ground_state": {"method": "r²SCAN", "program": "our DFT code", "energy_above_hull_meV_per_atom": 0, "magnetic_order": "none"}, "notes_on_the_results": {"notes": ["The rest of the states lies in shells that aren't named, such as most elements' outer s, or in no orbital, as between the atoms. At the conduction-band bottom it is so large that the named shells are a poor description. Most metals' empty p shells aren't projected on, so their neighbours' counts and shares take in part of that weight."]}, "run_times": {"this_property": ["Our DFT code, r²SCAN single point with density of states, 2 runs (76 atoms, 45 k-points, 252-point k-mesh for the density of states): 2.5 to 3.4 min each on 16 vCPUs (AMD EPYC).", "Of these, the runs added for the analysis of the shells used 54 vCPU-minutes.", "Of these, the runs added for the analysis of the band edges used 40 vCPU-minutes."]}}